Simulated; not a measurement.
{"formula": "Ba4YRe2O12", "space_group": "R-3m", "property": "relaxed structure and formation energy", "method": {"name": "r²SCAN", "program": "dft", "known_error": "On oxides and halides in our tests, it missed measured formation enthalpies by 0.07 eV per atom and volumes by 1% on average. Its competing phases and elements may have used any of our builds. Put on one zero, their energies agreed within 0.13 meV per atom in nine of ten, but about one magnetic run in fifty ended in another state."}, "notes": ["A learned potential took the relaxation's first steps, and DFT finished it. No distortion of lower symmetry was looked for, except any that an order of spins or orbitals brings, so the crystal may be unstable against one.", "The values with spin–orbit coupling rest on a further run, with no atom moved and the spins started along c. All the others leave it out.", "The hull is built from a list of measured and predicted phases of these elements, in the same method. Most of those were relaxed by a learned potential and then loosely by DFT, which in a few left the potential's cell as it was.", "In our tests the cohesive energies of 22 transition metals missed by 0.4 eV per atom on average, and a compound carries its elements' errors in proportion.", "The states at the Fermi level are averaged over about 0.1 eV.", "A label such as Ba1 counts that element's sites, in the structure's order.", "The formation energy is relative to bcc Ba, hcp Y (ferromagnetic in r²SCAN, unlike the real metal; the moments lower that metal by about 40 meV per Y atom), hcp Re and O₂ molecules.", "Our list of phases has no other structure of this formula, so none was compared.", "Without a U, r²SCAN can turn an insulating oxide or halide with moments into a metal.", "r²SCAN can give a metal moments that are too large, or that the real one lacks, and can choose the wrong order."], "caution": "Some of these results are doubtful; see the notes after them.", "structure": {"cell": {"a": 5.833, "c": 28.207}, "sites": [["Ba", "6c", 0, 0, 0.134], ["Ba", "6c", 0, 0, 0.2885], ["Y", "3a", 0, 0, 0], ["Re", "6c", 0, 0, 0.4219], ["O", "18h", 0.1536, 0.8464, 0.6212], ["O", "18h", 0.1562, 0.8438, 0.455]], "relaxed_in": "r²SCAN", "before_relaxation": {"source": "a guess, made by putting other elements into another crystal's structure, and relaxing or resizing it with learned potentials", "space_group": "R-3m", "cell": {"a": 5.826, "c": 28.167}, "sites": [["Ba", "6c", 0, 0, 0.1339], ["Ba", "6c", 0, 0, 0.2889], ["Y", "3a", 0, 0, 0], ["Re", "6c", 0, 0, 0.4221], ["O", "18h", 0.1536, 0.8464, 0.6213], ["O", "18h", 0.1564, 0.8436, 0.4551]]}}, "values": {"formation_energy_eV_per_atom": -2.785, "energy_above_hull_meV_per_atom": 0, "cohesive_energy_eV_per_atom": 6.02, "band_gap_eV": 0.0, "states_at_fermi_level_per_eV_per_atom": 0.28, "unenhanced_sommerfeld_coefficient_mJ_per_K2_per_mol_of_atoms": 0.65, "density_g_per_cm3": 7.21, "volume_Å3_per_atom": 14.58, "magnetic_order": "ferromagnetic", "kind_of_order_is_decided_in_this_method": true, "net_moment_μB_per_formula_unit": 1.0, "formation_energy_with_spin_orbit_eV_per_atom": -2.779, "band_gap_with_spin_orbit_eV": 0.0, "states_at_fermi_level_with_spin_orbit_per_eV_per_atom": 0.33, "dimensions_of_bonding": 3, "is_polar": false, "nearest_neighbours_Å": {"Re–O": 1.83, "Y–O": 2.22, "Ba–O": 2.81}, "neighbours": {"Ba1": "12 O (3 at 2.83, 6 at 2.94 and 3 at 3.09 Å) [BaO₁₂ anticuboctahedron]", "Ba2": "12 O (3 at 2.81, 6 at 2.92 and 3 at 2.98 Å) [BaO₁₂ cuboctahedron]", "Y": "6 O at 2.22 Å [YO₆ octahedron]", "Re": "6 O (3 at 1.83 and 3 at 1.97 Å) [ReO₆ octahedron, angles 86 to 96°]", "O1": "1 Re at 1.97 Å, 1 Y at 2.22 Å and 4 Ba (2 at 2.92, 1 at 2.98 and 1 at 3.09 Å)", "O2": "1 Re at 1.83 Å and 4 Ba (1 at 2.81, 1 at 2.83 and 2 at 2.94 Å)"}, "shortest_distances_of_other_pairs_Å": {"Ba–Re": 3.59, "Ba–Y": 3.6, "Ba–Ba": 3.84}, "lowest_mixture_of_other_formulas": [{"formula": "Ba6YRe3O18", "space_group": "C2/m", "share_of_atoms": 0.737, "formation_energy_eV_per_atom": -2.726, "structure_is_from": "the Materials Project"}, {"formula": "Ba2YReO6", "space_group": "Fm-3m", "share_of_atoms": 0.263, "formation_energy_eV_per_atom": -2.925, "structure_is_from": "the Materials Project"}], "energy_above_that_mixture_meV_per_atom": -6}, "notes_on_the_results": {"notes": ["Through its 12 O, Ba1 shares faces with 7 Ba, 1 Y and 3 Re, and corners with 9 Ba and 3 Re. Through its 12 O, Ba2 shares faces with 7 Ba, 3 Y and 4 Re, and corners with 9 Ba. Through its 6 O, Y shares faces with 8 Ba, and corners with 6 Re. Through its 6 O, Re shares faces with 7 Ba, and corners with 3 Ba and 3 Y.", "The relaxed crystal is itself among the listed phases, one built by analogy with a form of Ba₄MnRe₂O₁₂.", "The Re ions lie on a symmetry axis and, by a rough count from the net moment, may have their d level partly filled. Uniform strains that split it led to no clearly lower state, but no run started from a Jahn–Teller distortion that alternates from ion to ion. So r²SCAN could have missed a gap that needs such a distortion, or an order of the orbitals or charges.", "Its Fermi level lies about 0.2 eV above a gap of about 2.4 eV, with 1 electron between them for every 19 atoms."]}, "run_times": {"relaxation_and_ground_state": ["The learned potential PET-MAD, first guess at the structure, which DFT may not use (19 atoms): 13 s on 4 vCPUs (Intel Xeon).", "r²SCAN single point, 10 runs (19 atoms): from 14 s (64 k-points, light settings) to 55 s (64 k-points, spin-polarised, light settings) on 4 vCPUs (Intel Xeon), summing to 4.3 min.", "r²SCAN single point, 11 runs (spin-polarised): from 7 s (19 atoms, 128 k-points, light settings) to 8.7 min (76 atoms, 64 k-points, light settings) on 16 vCPUs, summing to 13 min.", "r²SCAN relaxation, 2 runs (196 k-points, spin-polarised): 17 s (19 atoms, 7 steps) and 44 s (38 atoms, 3 steps) on 16 vCPUs.", "r²SCAN single point with band energies, 2 runs (19 atoms, 392 k-points, spin-polarised): 18 s (bands at 17 k-points) and 20 s (bands at 98 k-points) on 16 vCPUs (AMD EPYC).", "r²SCAN single point with density of states (19 atoms, 64 k-points, 512-point k-mesh for the density of states, spin-polarised): 24 s on 16 vCPUs (AMD EPYC).", "r²SCAN+SOC single point with density of states (19 atoms, 64 k-points, 512-point k-mesh for the density of states): 46 s on 16 vCPUs (Intel Xeon).", "Together these used 4.4 vCPU-hours."]}}